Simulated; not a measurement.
{"formula": "Fe3(PO4)2(OH)2", "space_group": "P2_1/c", "property": "electric field gradients and quadrupole couplings", "method": {"name": "r²SCAN+U (U = 2.5 eV on Fe)", "program": "dft", "known_error": "In our tests on 74 crystals, none a known magnet or with a U, 83 quadrupole couplings lay typically 10% from the measured ones, but small ones can be far off, and in four salts with nearly degenerate d orbitals Fe's Mössbauer splittings were mostly 1.6 to 3 times too large."}, "notes": ["The gradients are for atoms at rest. Vzz is the tensor's principal value of largest size. A coupling is the size of eQVzz/h, for the isotope's tabulated quadrupole moment Q (Stone, IAEA, INDC(NDS)-0833, 2021). A site's number counts its element's sites in the structure's order.", "The gradients are those of the magnetic state, whose order, uneven filling of the orbitals or slight distortion can give a site a gradient or an asymmetry that the structure's symmetry forbids. Where it makes a site's atoms differ, the largest is given. An NQR line leaves out the hyperfine field of that order, which would split it.", "Our tests had no ²H. Where water or a CH₃, NH₃ or NH₄ group turns, a measured coupling is an average, and can be far smaller.", "The remaining notes are on the crystal's structure and ground state.", "In our tests on oxides, the gap in r²SCAN with a U missed measured ones by 0.5 eV on average, and was about as often too wide as too narrow.", "r²SCAN+U can choose the wrong magnetic order, or give one to a crystal that really has none."], "caution": "Some of these results are doubtful; see the notes after them.", "values": {"sites": {"Fe1": {"Vzz_1e21_V_per_m2": 17.5, "asymmetry": 0.7}, "Fe2": {"Vzz_1e21_V_per_m2": 1.92, "asymmetry": 0.84}, "H": {"Vzz_1e21_V_per_m2": 3.52, "asymmetry": 0.07, "isotope": "2H", "quadrupole_coupling_size_MHz": 0.243, "highest_NQR_line_MHz": 0.187}, "P": {"Vzz_1e21_V_per_m2": 1.21, "asymmetry": 0.47}, "O1": {"Vzz_1e21_V_per_m2": 9.66, "asymmetry": 0.46, "Vzz_axis": "towards a neighbouring P", "isotope": "17O", "quadrupole_coupling_size_MHz": 5.98, "highest_NQR_line_MHz": 1.73}, "O2": {"Vzz_1e21_V_per_m2": 9.54, "asymmetry": 0.51, "Vzz_axis": "towards a neighbouring P", "isotope": "17O", "quadrupole_coupling_size_MHz": 5.91, "highest_NQR_line_MHz": 1.69}, "O3": {"Vzz_1e21_V_per_m2": 8.38, "asymmetry": 0.68, "Vzz_axis": "towards a neighbouring H", "isotope": "17O", "quadrupole_coupling_size_MHz": 5.19, "highest_NQR_line_MHz": 1.45}, "O4": {"Vzz_1e21_V_per_m2": 9.41, "asymmetry": 0.26, "Vzz_axis": "towards a neighbouring P", "isotope": "17O", "quadrupole_coupling_size_MHz": 5.82, "highest_NQR_line_MHz": 1.72}, "O5": {"Vzz_1e21_V_per_m2": 9.7, "asymmetry": 0.11, "Vzz_axis": "towards a neighbouring P", "isotope": "17O", "quadrupole_coupling_size_MHz": 6.0, "highest_NQR_line_MHz": 1.8}}}, "structure": {"cell": {"a": 7.226, "b": 7.6, "c": 7.52, "beta": 119.88}, "sites": [["Fe", "2a", 0, 0, 0], ["Fe", "4e", 0.2675, 0.2312, 0.4907], ["H", "4e", 0.3943, 0.0633, 0.2966], ["P", "4e", 0.2467, 0.6091, 0.2417], ["O", "4e", 0.0518, 0.7258, 0.1053], ["O", "4e", 0.1804, 0.0185, 0.8606], ["O", "4e", 0.2641, 0.1348, 0.2377], ["O", "4e", 0.3179, 0.5008, 0.1145], ["O", "4e", 0.4301, 0.7264, 0.3885]], "relaxed_in": "r²SCAN+U (U = 2.5 eV on Fe)", "starting_structure": "a measured one from the Crystallography Open Database"}, "ground_state": {"method": "r²SCAN+U", "program": "dft", "energy_above_hull_meV_per_atom": 0, "magnetic_order": "antiferromagnetic"}, "notes_on_the_results": {"notes": ["By Löwdin's projections, O1's p orbital along the axis of Vzz holds 1.58 electrons, and the two across it 1.81 each on average; O2's p orbital along the axis of Vzz holds 1.58 electrons, and the two across it 1.81 each on average; O5's p orbital along the axis of Vzz holds 1.58 electrons, and the two across it 1.79 each on average. These counts move charge from anions to cations, so they compare only between sites with like neighbours, and to about 0.03 electron. In our tests such counts followed large changes of a gradient, but not always those of about 10%.", "Where the asymmetry is near 1, Vzz's sign and axis say little.", "The remaining notes are on the crystal's structure and ground state.", "The electrons with a U may settle in several states, and this is the lowest that a search found in this cell."]}, "run_times": {"this_property": ["r²SCAN+U single point with electric field gradients (34 atoms, 5×5×5 k-mesh, spin-polarised): 2.3 min on 16 vCPUs (AMD EPYC).", "r²SCAN+U single point (34 atoms, 5×5×5 k-mesh, spin-polarised): 1.9 min on 16 vCPUs (AMD EPYC).", "Together these used 67 vCPU-minutes."]}}